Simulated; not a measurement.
{"formula": "Zr6IrZn", "space_group": "R-3", "property": "Bader charges", "method": {"name": "r²SCAN, with Bader's analysis of the density", "program": "our DFT code", "known_error": "In our tests on over 100 crystals, our DFT code's and VASP's mean charges of an element differed by 0.01 e in the median, and by about 0.3 e at most, in perchlorates, where our DFT code's match a calculation with all the electrons."}, "notes": ["A Bader charge is not an oxidation state: in a salt it's usually smaller, and in an alloy it also counts how the atoms share the space.", "Our own script averages the atoms' charges, and gives any maximum of the density on a bond between two like atoms of a non-metal or metalloid to those atoms.", "Electrons between the atoms, as in an electride, count as an atom's unless the density has a maximum there.", "The values leave out spin–orbit coupling."], "structure": {"cell": {"a": 7.982, "c": 8.902}, "sites": [["Zr", "18f", 0.0072, 0.2406, 0.235], ["Ir", "3a", 0, 0, 0], ["Zn", "3b", 0, 0, 0.5]], "relaxed_in": "r²SCAN", "starting_structure": "a calculated one from the Alexandria database"}, "values": {"mean_charges_e": {"Zr": 0.7, "Ir": -2.8, "Zn": -1.4}, "mean_basin_volumes_Å3": {"Zr": 18.4, "Ir": 30.2, "Zn": 23.2}}, "ground_state": {"method": "r²SCAN", "program": "our DFT code", "energy_above_hull_meV_per_atom": 80, "magnetic_order": "none"}, "run_times": {"this_property": ["Our DFT code, r²SCAN single point with Bader charges (8 atoms, 648 k-points): 48 s on 4 vCPUs (AMD EPYC)."]}}